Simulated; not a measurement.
{"formula": "V3GaN", "space_group": "Pm-3m", "property": "relaxed structure and formation energy", "method": {"name": "r²SCAN", "program": "dft", "known_error": "On magnetic metals in our tests, it missed measured formation enthalpies by 0.08 eV per atom and volumes by 2% on average. Its competing phases and elements may have used any of our builds. Put on one zero, their energies agreed within 0.13 meV per atom in nine of ten, but about one magnetic run in fifty ended in another state."}, "notes": ["A learned potential took the relaxation's first steps, and DFT finished it. No distortion of lower symmetry was looked for, except any that an order of spins or orbitals brings, so the crystal may be unstable against one.", "The hull is built from a list of measured and predicted phases of these elements, in the same method. Most of those were relaxed by a learned potential and then loosely by DFT, which in a few left the potential's cell as it was.", "In our tests the cohesive energies of 22 transition metals missed by 0.4 eV per atom on average, and a compound carries its elements' errors in proportion.", "The states at the Fermi level are averaged over about 0.1 eV.", "The formation energy is relative to bcc V, α-Ga and N₂ molecules.", "r²SCAN can give a metal moments that are too large, or that the real one lacks, and can choose the wrong order."], "caution": "Some of these results are doubtful; see the notes after them.", "structure": {"cell": {"a": 3.955}, "sites": [["V", "3c", 0, 0.5, 0.5], ["Ga", "1a", 0, 0, 0], ["N", "1b", 0.5, 0.5, 0.5]], "relaxed_in": "r²SCAN", "before_relaxation": {"source": "a calculated one from the Alexandria database", "space_group": "Pm-3m", "cell": {"a": 3.944}, "sites": [["V", "3c", 0, 0.5, 0.5], ["Ga", "1a", 0, 0, 0], ["N", "1b", 0.5, 0.5, 0.5]]}}, "values": {"formation_energy_eV_per_atom": -0.705, "energy_above_hull_meV_per_atom": 72, "cohesive_energy_eV_per_atom": 5.03, "band_gap_eV": 0.0, "states_at_fermi_level_per_eV_per_atom": 0.71, "unenhanced_sommerfeld_coefficient_mJ_per_K2_per_mol_of_atoms": 1.66, "density_g_per_cm3": 6.35, "volume_Å3_per_atom": 12.37, "magnetic_order": "antiferromagnetic", "kind_of_order_is_decided_in_this_method": true, "net_moment_μB_per_formula_unit": 0.0, "dimensions_of_bonding": 3, "is_polar": false, "nearest_neighbours_Å": {"V–N": 1.98, "V–Ga": 2.8}, "neighbours": {"V": "2 N at 1.98 Å (180° apart), 8 V at 2.80 Å and 4 Ga at 2.80 Å", "Ga": "12 V at 2.80 Å [cuboctahedron]", "N": "6 V at 1.98 Å [NV₆ octahedron]"}, "shortest_distances_of_other_pairs_Å": {"Ga–Ga": 3.95}, "lowest_mixture_of_other_formulas": [{"formula": "V2N", "space_group": "P-31m", "share_of_atoms": 0.6, "formation_energy_eV_per_atom": -1.094, "structure_is_from": "the Materials Project"}, {"formula": "VGa", "space_group": "P4/mmm", "share_of_atoms": 0.4, "formation_energy_eV_per_atom": -0.301, "structure_is_by_analogy": true}], "energy_above_that_mixture_meV_per_atom": 72}, "notes_on_the_results": {"notes": ["Another structure of this formula, one from the Materials Project in space group Cmcm, lies 67 meV per atom below the crystal. That structure has a formation energy of −0.772 eV per atom and 11.7 Å³ per atom, and is listed with 10 atoms in its primitive cell. On its own mesh of k-points, that structure's gap is zero in r²SCAN (a full calculation may find another magnetic order, and a gap that differs by about 1 eV). The Materials Project or the COD lists a sample in that space group.", "The relaxed crystal is itself among the listed phases, one built by analogy with a form of Mn₃GaN.", "In its magnetic order, a distortion strains the crystal by up to 2.7%, which is averaged out in the structure that is given."]}, "run_times": {"relaxation_and_ground_state": ["The learned potential PET-OMat, first guess at the structure, which DFT may not use (5 atoms): 11 s on 4 vCPUs (AMD EPYC).", "r²SCAN single point, 11 runs: from 5 s (5 atoms, 500 k-points, light settings) to 24 s (10 atoms, 432 k-points, spin-polarised, light settings) on 4 vCPUs (Intel Xeon), summing to 2.1 min.", "r²SCAN single point (10 atoms, 9×9×9 k-mesh, spin-polarised): 13 s on 16 vCPUs (Intel Xeon).", "r²SCAN relaxation (5 atoms, 686 k-points, spin-polarised, 8 steps): 25 s on 4 vCPUs (Intel Xeon).", "r²SCAN relaxation (10 atoms, 7×7×7 k-mesh, spin-polarised, 5 steps): 11 s on 16 vCPUs (Intel Xeon).", "r²SCAN single point with band energies (10 atoms, 9×9×9 k-mesh, bands at 189 k-points, spin-polarised): 15 s on 16 vCPUs (Intel Xeon).", "Together these used 21 vCPU-minutes."]}}